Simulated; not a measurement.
{"material": "amorphous Al₀.₉Be₀.₁O₁.₂₄N₀.₁₄ on GaN", "family": "amorphous insulators on GaN and silicon carbide", "design": {"channel": "GaN", "host": "Al", "guest": "Be", "share": 0.1, "nitrogen": 0.1}, "what": "one periodic stack of amorphous Al₀.₉Be₀.₁O₁.₂₄N₀.₁₄ and GaN(0001), with two interfaces", "formula": "Al51Be6Ga120H18N129O78", "method": "Quenched from the melt with the learned potential PET-MAD, and partly relaxed in r²SCAN with the channel's inner planes held. The barriers use this stack's line-up, HSE06 edges for the channel, and dielectric-dependent PBE0 edges for the vibrating glass. The channel is two mirrored halves, whose backs are capped with hydrogen and face each other across a gap.", "check_against_measurements": {"summary": "Barriers for holes were compared with 18 photoemission values from three groups, mostly of simple oxides on GaN. A change of insulator within one group's values was 0.63 eV off, against 1.03 eV for predicting no change, but among the metal oxides alone it was hardly better than predicting no change. Barriers for electrons failed the same check (1.6 eV off, no better than no change), and oxynitrides, the interface's own dipole and the other properties are unchecked.", "properties": {"barrier for holes": {"bar": "missed, with an error in a change of 0.63 eV, where 0.5 was allowed and predicting no change gives 1.03", "least_change_taken_as_resolved": "0.65 eV"}}, "failed": {"barrier for electrons": "an error in a change of 1.63 eV, against a bar of 0.50 and 1.60 for predicting no change"}}, "known_limit": "Against 12 measured cases on GaN and SiC, ten of this method's conduction edges were within about 0.8 eV, as often high as low. MgO's was about 3 eV too low, and that of an oxide of Al and Ti 1.5 eV too high. So a change in the barrier for electrons between insulators was no better than predicting none.", "caveats": ["By our own rule, a cell is partly crystallised if its cations' strongest Bragg peak is over half a perfect crystal's. Glassy ones have 0.15 to 0.4 of it, and some lie between.", "The hybrid's gaps of these glasses can miss those of real films by about 2 eV either way. Silica's is 9.9 eV against a measured 8.9 (Afanas'ev and Stesmans, 2000), and MgO's barriers on GaN are 2.3 eV for holes and 0.1 for electrons, against a measured 1.2 and 2.8 (Supardan and colleagues, 2019)."], "against_photoemission": "This very pair wasn't compared. In the check's Al₂O₃ on GaN, the insulator's conduction edge over the channel's valence edge is 0.13 eV above the median of 3 series of measurements (whose values span 0.8 eV), and the barrier for holes is within 0.1 eV of the median of 2 series of measurements (whose values span 0.8 eV). Nitrogen moves the valence edge, and this design may miss by another amount.", "quench_ps": 13.8, "partly_crystallised": false, "strongest_bragg_peak_of_the_cations": 0.196, "barriers_ev": {"electrons": 2.291, "holes": 1.08}, "r2scan_gap_at_one_k_point_ev": 1.956, "largest_force_left_ev_angstrom": 0.027, "structure_from_learned_potential": {"lattice_angstrom": [[9.567, 5.524, 0.0], [-9.567, 5.524, 0.0], [0.0, 0.0, 45.646]], "sites_fractional": [["Ga", 0.0067, 0.5, 0.618], ["Ga", 0.1659, 0.8384, 0.6175], ["Ga", 0.9905, 0.9961, 0.6113], ["Ga", 0.1637, 0.3185, 0.6128], ["Ga", 0.3321, 0.6579, 0.6145], ["Ga", 0.3389, 0.1677, 0.6142], ["Ga", 0.5045, 0.4965, 0.6126], ["Ga", 0.6584, 0.8321, 0.6141], ["Ga", 0.4957, 0.9961, 0.6132], ["Ga", 0.6717, 0.3302, 0.6152], ["Ga", 0.8388, 0.6778, 0.6181], ["Ga", 0.8362, 0.1681, 0.6152], ["N", 0.1686, 0.6686, 0.6027], ["N", 0.3333, 0.0001, 0.6001], ["N", 0.1677, 0.158, 0.6], ["N", 0.3325, 0.4906, 0.6004], ["N", 0.4917, 0.8273, 0.6], ["N", 0.5062, 0.3323, 0.6], ["N", 0.6695, 0.6679, 0.6013], ["N", 0.8233, 0.9983, 0.5987], ["N", 0.6652, 0.163, 0.6007], ["N", 0.8393, 0.5052, 0.6047], ["N", 0.999, 0.8328, 0.5999], ["N", 0.0054, 0.3357, 0.6005], ["Ga", 0.1668, 0.6674, 0.559], ["Ga", 0.3326, 0.9994, 0.5578], ["Ga", 0.1673, 0.1656, 0.5571], ["Ga", 0.3331, 0.499, 0.5574], ["Ga", 0.4991, 0.8325, 0.5574], ["Ga", 0.5009, 0.3328, 0.5574], ["Ga", 0.6684, 0.6676, 0.5581], ["Ga", 0.8315, 0.0002, 0.5569], ["Ga", 0.6666, 0.166, 0.5579], ["Ga", 0.835, 0.5017, 0.5593], ["Ga", 1.0, 0.8325, 0.5578], ["Ga", 0.0005, 0.3342, 0.5579], ["N", 0.0, 0.5, 0.5438], ["N", 0.1667, 0.8333, 0.5438], ["N", 0.0, 0.0, 0.5438], ["N", 0.1667, 0.3333, 0.5438], ["N", 0.3333, 0.6667, 0.5438], ["N", 0.3333, 0.1667, 0.5438], ["N", 0.5, 0.5, 0.5438], ["N", 0.6667, 0.8333, 0.5438], ["N", 0.5, 0.0, 0.5438], ["N", 0.6667, 0.3333, 0.5438], ["N", 0.8333, 0.6667, 0.5438], ["N", 0.8333, 0.1667, 0.5438], ["Ga", 0.0, 0.5, 0.5009], ["Ga", 0.1667, 0.8333, 0.5009], ["Ga", 0.0, 0.0, 0.5009], ["Ga", 0.1667, 0.3333, 0.5009], ["Ga", 0.3333, 0.6667, 0.5009], ["Ga", 0.3333, 0.1667, 0.5009], ["Ga", 0.5, 0.5, 0.5009], ["Ga", 0.6667, 0.8333, 0.5009], ["Ga", 0.5, 0.0, 0.5009], ["Ga", 0.6667, 0.3333, 0.5009], ["Ga", 0.8333, 0.6667, 0.5009], ["Ga", 0.8333, 0.1667, 0.5009], ["N", 0.1667, 0.6667, 0.4869], ["N", 0.3333, 1.0, 0.4869], ["N", 0.1667, 0.1667, 0.4869], ["N", 0.3333, 0.5, 0.4869], ["N", 0.5, 0.8333, 0.4869], ["N", 0.5, 0.3333, 0.4869], ["N", 0.6667, 0.6667, 0.4869], ["N", 0.8333, 1.0, 0.4869], ["N", 0.6667, 0.1667, 0.4869], ["N", 0.8333, 0.5, 0.4869], ["N", 0.0, 0.8333, 0.4869], ["N", 1.0, 0.3333, 0.4869], ["Ga", 0.1667, 0.6667, 0.444], ["Ga", 0.3333, 1.0, 0.444], ["Ga", 0.1667, 0.1667, 0.444], ["Ga", 0.3333, 0.5, 0.444], ["Ga", 0.5, 0.8333, 0.444], ["Ga", 0.5, 0.3333, 0.444], ["Ga", 0.6667, 0.6667, 0.444], ["Ga", 0.8333, 1.0, 0.444], ["Ga", 0.6667, 0.1667, 0.444], ["Ga", 0.8333, 0.5, 0.444], ["Ga", 0.0, 0.8333, 0.444], ["Ga", 1.0, 0.3333, 0.444], ["N", 0.0, 0.5, 0.43], ["N", 0.1667, 0.8333, 0.43], ["N", 0.0, 0.0, 0.43], ["N", 0.1667, 0.3333, 0.43], ["N", 0.3333, 0.6667, 0.43], ["N", 0.3333, 0.1667, 0.43], ["N", 0.5, 0.5, 0.43], ["N", 0.6667, 0.8333, 0.43], ["N", 0.5, 0.0, 0.43], ["N", 0.6667, 0.3333, 0.43], ["N", 0.8333, 0.6667, 0.43], ["N", 0.8333, 0.1667, 0.43], ["Ga", 0.0, 0.5, 0.3871], ["Ga", 0.1667, 0.8333, 0.3871], ["Ga", 0.0, 0.0, 0.3871], ["Ga", 0.1667, 0.3333, 0.3871], ["Ga", 0.3333, 0.6667, 0.3871], ["Ga", 0.3333, 0.1667, 0.3871], ["Ga", 0.5, 0.5, 0.3871], ["Ga", 0.6667, 0.8333, 0.3871], ["Ga", 0.5, 0.0, 0.3871], ["Ga", 0.6667, 0.3333, 0.3871], ["Ga", 0.8333, 0.6667, 0.3871], ["Ga", 0.8333, 0.1667, 0.3871], ["N", 0.1667, 0.6667, 0.3731], ["N", 0.3333, 1.0, 0.3731], ["N", 0.1667, 0.1667, 0.3731], ["N", 0.3333, 0.5, 0.3731], ["N", 0.5, 0.8333, 0.3731], ["N", 0.5, 0.3333, 0.3731], ["N", 0.6667, 0.6667, 0.3731], ["N", 0.8333, 1.0, 0.3731], ["N", 0.6667, 0.1667, 0.3731], ["N", 0.8333, 0.5, 0.3731], ["N", 0.0, 0.8333, 0.3731], ["N", 1.0, 0.3333, 0.3731], ["H", 0.3333, 1.0, 0.3507], ["H", 0.1667, 0.1667, 0.3507], ["H", 0.3333, 0.5, 0.3507], ["H", 0.5, 0.8333, 0.3507], ["H", 0.6667, 0.6667, 0.3507], ["H", 0.6667, 0.1667, 0.3507], ["H", 0.8333, 0.5, 0.3507], ["H", 0.0, 0.8333, 0.3507], ["H", 1.0, 0.3333, 0.3507], ["Ga", 0.9969, 0.4952, 0.9994], ["Ga", 0.1813, 0.8346, 0.9969], ["Ga", 0.0109, 0.0052, 0.9999], ["Ga", 0.1706, 0.3346, 0.0011], ["Ga", 0.341, 0.6668, 0.0017], ["Ga", 0.3393, 0.1698, 0.0006], ["Ga", 0.5024, 0.5033, 0.9991], ["Ga", 0.6744, 0.8347, 0.998], ["Ga", 0.5089, 0.0028, 0.0], ["Ga", 0.6675, 0.3372, 0.0019], ["Ga", 0.8411, 0.6734, 0.0043], ["Ga", 0.838, 0.1682, 0.9992], ["N", 0.1672, 0.6617, 0.0126], ["N", 0.3417, 0.004, 0.0134], ["N", 0.1727, 0.1682, 0.0145], ["N", 0.3372, 0.4997, 0.0147], ["N", 0.5091, 0.8368, 0.0147], ["N", 0.5012, 0.3373, 0.0145], ["N", 0.6689, 0.6678, 0.0142], ["N", 0.841, 0.0028, 0.013], ["N", 0.6725, 0.1716, 0.0135], ["N", 0.8364, 0.5022, 0.0151], ["N", 0.0147, 0.8396, 0.0137], ["N", 0.0011, 0.3333, 0.0138], ["Ga", 0.1663, 0.6661, 0.0562], ["Ga", 0.3342, 0.0001, 0.0564], ["Ga", 0.1673, 0.1666, 0.0571], ["Ga", 0.334, 0.4999, 0.0572], ["Ga", 0.5019, 0.8341, 0.0569], ["Ga", 0.4996, 0.3341, 0.0572], ["Ga", 0.6657, 0.6668, 0.057], ["Ga", 0.834, 0.0, 0.0563], ["Ga", 0.6673, 0.1668, 0.0568], ["Ga", 0.8341, 0.4999, 0.0576], ["Ga", 0.0036, 0.8355, 0.0568], ["Ga", 0.9997, 0.3334, 0.0568], ["N", 0.0, 0.5, 0.0709], ["N", 0.1667, 0.8333, 0.0709], ["N", 0.0, 0.0, 0.0709], ["N", 0.1667, 0.3333, 0.0709], ["N", 0.3333, 0.6667, 0.0709], ["N", 0.3333, 0.1667, 0.0709], ["N", 0.5, 0.5, 0.0709], ["N", 0.6667, 0.8333, 0.0709], ["N", 0.5, 0.0, 0.0709], ["N", 0.6667, 0.3333, 0.0709], ["N", 0.8333, 0.6667, 0.0709], ["N", 0.8333, 0.1667, 0.0709], ["Ga", 0.0, 0.5, 0.1138], ["Ga", 0.1667, 0.8333, 0.1138], ["Ga", 0.0, 0.0, 0.1138], ["Ga", 0.1667, 0.3333, 0.1138], ["Ga", 0.3333, 0.6667, 0.1138], ["Ga", 0.3333, 0.1667, 0.1138], ["Ga", 0.5, 0.5, 0.1138], ["Ga", 0.6667, 0.8333, 0.1138], ["Ga", 0.5, 0.0, 0.1138], ["Ga", 0.6667, 0.3333, 0.1138], ["Ga", 0.8333, 0.6667, 0.1138], ["Ga", 0.8333, 0.1667, 0.1138], ["N", 0.1667, 0.6667, 0.1278], ["N", 0.3333, 1.0, 0.1278], ["N", 0.1667, 0.1667, 0.1278], ["N", 0.3333, 0.5, 0.1278], ["N", 0.5, 0.8333, 0.1278], ["N", 0.5, 0.3333, 0.1278], ["N", 0.6667, 0.6667, 0.1278], ["N", 0.8333, 1.0, 0.1278], ["N", 0.6667, 0.1667, 0.1278], ["N", 0.8333, 0.5, 0.1278], ["N", 0.0, 0.8333, 0.1278], ["N", 1.0, 0.3333, 0.1278], ["Ga", 0.1667, 0.6667, 0.1707], ["Ga", 0.3333, 1.0, 0.1707], ["Ga", 0.1667, 0.1667, 0.1707], ["Ga", 0.3333, 0.5, 0.1707], ["Ga", 0.5, 0.8333, 0.1707], ["Ga", 0.5, 0.3333, 0.1707], ["Ga", 0.6667, 0.6667, 0.1707], ["Ga", 0.8333, 1.0, 0.1707], ["Ga", 0.6667, 0.1667, 0.1707], ["Ga", 0.8333, 0.5, 0.1707], ["Ga", 0.0, 0.8333, 0.1707], ["Ga", 1.0, 0.3333, 0.1707], ["N", 0.0, 0.5, 0.1847], ["N", 0.1667, 0.8333, 0.1847], ["N", 0.0, 0.0, 0.1847], ["N", 0.1667, 0.3333, 0.1847], ["N", 0.3333, 0.6667, 0.1847], ["N", 0.3333, 0.1667, 0.1847], ["N", 0.5, 0.5, 0.1847], ["N", 0.6667, 0.8333, 0.1847], ["N", 0.5, 0.0, 0.1847], ["N", 0.6667, 0.3333, 0.1847], ["N", 0.8333, 0.6667, 0.1847], ["N", 0.8333, 0.1667, 0.1847], ["Ga", 0.0, 0.5, 0.2276], ["Ga", 0.1667, 0.8333, 0.2276], ["Ga", 0.0, 0.0, 0.2276], ["Ga", 0.1667, 0.3333, 0.2276], ["Ga", 0.3333, 0.6667, 0.2276], ["Ga", 0.3333, 0.1667, 0.2276], ["Ga", 0.5, 0.5, 0.2276], ["Ga", 0.6667, 0.8333, 0.2276], ["Ga", 0.5, 0.0, 0.2276], ["Ga", 0.6667, 0.3333, 0.2276], ["Ga", 0.8333, 0.6667, 0.2276], ["Ga", 0.8333, 0.1667, 0.2276], ["N", 0.1667, 0.6667, 0.2416], ["N", 0.3333, 1.0, 0.2416], ["N", 0.1667, 0.1667, 0.2416], ["N", 0.3333, 0.5, 0.2416], ["N", 0.5, 0.8333, 0.2416], ["N", 0.5, 0.3333, 0.2416], ["N", 0.6667, 0.6667, 0.2416], ["N", 0.8333, 1.0, 0.2416], ["N", 0.6667, 0.1667, 0.2416], ["N", 0.8333, 0.5, 0.2416], ["N", 0.0, 0.8333, 0.2416], ["N", 1.0, 0.3333, 0.2416], ["H", 0.3333, 1.0, 0.264], ["H", 0.1667, 0.1667, 0.264], ["H", 0.3333, 0.5, 0.264], ["H", 0.5, 0.8333, 0.264], ["H", 0.6667, 0.6667, 0.264], ["H", 0.6667, 0.1667, 0.264], ["H", 0.8333, 0.5, 0.264], ["H", 0.0, 0.8333, 0.264], ["H", 1.0, 0.3333, 0.264], ["Al", 0.4558, 0.041, 0.7715], ["O", 0.9219, 0.0127, 0.8138], ["O", 0.5767, 0.9791, 0.8626], ["O", 0.4681, 0.8241, 0.7077], ["Al", 0.1855, 0.0432, 0.723], ["Al", 0.5058, 0.6333, 0.67], ["O", 0.352, 0.1931, 0.9591], ["O", 0.2282, 0.2193, 0.724], ["Al", 0.2993, 0.4881, 0.7704], ["O", 0.8596, 0.6845, 0.9637], ["Al", 0.7243, 0.1421, 0.8765], ["O", 0.656, 0.3744, 0.9621], ["Al", 0.8691, 0.8348, 0.9453], ["O", 0.4847, 0.2963, 0.8089], ["O", 0.8665, 0.4167, 0.7033], ["O", 0.084, 0.6544, 0.913], ["Be", 0.1913, 0.0051, 0.874], ["O", 0.1031, 0.6455, 0.7778], ["O", 0.3446, 0.0584, 0.7066], ["O", 0.7713, 0.2861, 0.9053], ["Al", 0.1833, 0.4482, 0.6659], ["Al", 0.1947, 0.3694, 0.9275], ["Al", 0.0248, 0.9515, 0.7869], ["Al", 0.8168, 0.5216, 0.9481], ["Al", 0.9053, 0.9954, 0.7241], ["O", 0.5076, 0.6027, 0.7073], ["O", 0.5254, 0.4941, 0.6541], ["O", 0.0421, 0.3682, 0.9143], ["O", 0.4964, 0.5032, 0.9568], ["O", 0.1233, 0.365, 0.7602], ["O", 0.7659, 0.4359, 0.81], ["O", 0.8213, 0.1573, 0.9576], ["O", 0.0649, 0.0278, 0.8607], ["O", 0.8425, 0.1525, 0.7858], ["O", 0.6688, 0.3266, 0.6568], ["Al", 0.0855, 0.7401, 0.7477], ["O", 0.3138, 0.1518, 0.86], ["O", 0.4884, 0.7194, 0.8559], ["Al", 0.7522, 0.6764, 0.8895], ["O", 0.5358, 0.9863, 0.9597], ["Al", 0.1616, 0.4513, 0.8307], ["O", 0.903, 0.655, 0.7376], ["O", 0.3411, 0.5975, 0.6548], ["O", 0.9938, 0.3814, 0.8136], ["N", 0.7528, 0.8205, 0.8634], ["O", 0.7507, 0.8774, 0.7052], ["Al", 0.385, 0.8305, 0.9457], ["O", 0.1213, 0.915, 0.7525], ["N", 0.195, 0.5709, 0.8616], ["Be", 0.6403, 0.0528, 0.7296], ["Be", 0.335, 0.7584, 0.7306], ["Al", 0.6988, 0.3906, 0.8871], ["O", 0.6236, 0.8685, 0.8087], ["O", 0.8813, 0.4051, 0.7604], ["O", 0.9259, 0.452, 0.9593], ["O", 0.907, 0.754, 0.7968], ["O", 0.3241, 0.8098, 0.8203], ["Al", 0.0809, 0.804, 0.9037], ["O", 0.2987, 0.539, 0.9121], ["O", 0.1303, 0.2772, 0.8306], ["Be", 0.0304, 0.8681, 0.6712], ["N", 0.0356, 0.9935, 0.696], ["Al", 0.9449, 0.198, 0.8191], ["N", 0.5756, 0.3746, 0.7117], ["O", 0.6489, 0.6085, 0.8154], ["O", 0.1604, 0.6891, 0.7183], ["Al", 0.5404, 0.5009, 0.736], ["O", 0.8548, 0.2285, 0.6525], ["Al", 0.6856, 0.9902, 0.9418], ["Al", 0.1939, 0.1008, 0.937], ["Al", 0.5632, 0.4622, 0.792], ["O", 0.5171, 0.3246, 0.9048], ["O", 0.3495, 0.8655, 0.7607], ["Al", 0.337, 0.0184, 0.6687], ["O", 0.8726, 0.7555, 0.6578], ["N", 0.6298, 0.818, 0.6558], ["O", 0.7619, 0.5299, 0.9138], ["Al", 0.6081, 0.8505, 0.8847], ["Al", 0.2871, 0.7133, 0.7852], ["O", 0.3535, 0.6524, 0.7528], ["Al", 0.7874, 0.4622, 0.7356], ["Al", 0.7673, 0.2658, 0.6783], ["O", 0.4681, 0.9778, 0.6548], ["O", 0.6654, 0.2598, 0.8578], ["O", 0.0667, 0.515, 0.6584], ["O", 0.1909, 0.9867, 0.9104], ["Al", 0.618, 0.2641, 0.8212], ["O", 0.5867, 0.1403, 0.7442], ["O", 0.1558, 0.8425, 0.8673], ["O", 0.4862, 0.814, 0.9167], ["Al", 0.5201, 0.6745, 0.9387], ["Al", 0.3694, 0.2935, 0.8839], ["Al", 0.5337, 0.3521, 0.6718], ["O", 0.3866, 0.6833, 0.9625], ["O", 0.1926, 0.1037, 0.7993], ["Al", 0.7636, 0.9657, 0.7812], ["Al", 0.4779, 0.2008, 0.7281], ["Al", 0.8945, 0.9866, 0.8531], ["O", 0.64, 0.6839, 0.7522], ["O", 0.0289, 0.9931, 0.9577], ["Al", 0.9493, 0.4998, 0.7974], ["N", 0.1673, 0.8872, 0.6564], ["O", 0.2817, 0.5589, 0.8038], ["Al", 0.5099, 0.9244, 0.8275], ["Al", 0.8122, 0.7217, 0.7617], ["O", 0.7327, 0.021, 0.9047], ["O", 0.9428, 0.1773, 0.7278], ["O", 0.542, 0.0811, 0.8066], ["O", 0.8588, 0.1359, 0.8536], ["Al", 0.169, 0.7188, 0.845], ["O", 0.3878, 0.1924, 0.655], ["Be", 0.3495, 0.2313, 0.7837], ["N", 0.4099, 0.413, 0.7681], ["O", 0.243, 0.8411, 0.9593], ["Al", 0.8111, 0.8711, 0.6695], ["O", 0.1457, 0.4359, 0.7032], ["O", 0.1555, 0.2838, 0.6552], ["O", 0.3807, 0.1451, 0.761], ["O", 0.6724, 0.0953, 0.696], ["O", 0.6518, 0.9444, 0.7495], ["N", 0.8857, 0.9223, 0.7603], ["O", 0.3715, 0.4267, 0.8642], ["Al", 0.1344, 0.5423, 0.8996], ["Al", 0.8864, 0.307, 0.9345], ["O", 0.2404, 0.2498, 0.9131], ["Al", 0.8242, 0.6105, 0.8265], ["O", 0.9986, 0.6224, 0.8294], ["Al", 0.9351, 0.2799, 0.7594], ["Al", 0.3648, 0.5722, 0.8746], ["Al", 0.5035, 0.3507, 0.9433], ["Be", 0.0638, 0.1171, 0.6691], ["Al", 0.5685, 0.929, 0.6775], ["Al", 0.5856, 0.7773, 0.7287], ["Al", 0.6287, 0.7398, 0.8329], ["Al", 0.0518, 0.5332, 0.6981], ["O", 0.6807, 0.4936, 0.7616], ["O", 0.7547, 0.5544, 0.8629], ["O", 0.9409, 0.0232, 0.649], ["N", 0.7019, 0.8363, 0.956], ["O", 0.9136, 0.7984, 0.9101], ["O", 0.1558, 0.3137, 0.9624], ["Al", 0.1877, 0.1552, 0.8357], ["O", 0.5966, 0.6651, 0.9052], ["Al", 0.1296, 0.2966, 0.7255]]}, "structure_after_r2scan": {"lattice_angstrom": [[9.567, 5.524, 0.0], [-9.567, 5.524, 0.0], [0.0, 0.0, 45.646]], "sites_fractional": [["Ga", 0.0031, 0.5005, 0.6178], ["Ga", 0.1613, 0.8387, 0.6175], ["Ga", 0.9868, 0.9961, 0.6114], ["Ga", 0.1615, 0.319, 0.6132], ["Ga", 0.3283, 0.6577, 0.6146], ["Ga", 0.336, 0.1677, 0.6143], ["Ga", 0.5013, 0.4966, 0.6126], ["Ga", 0.6548, 0.8322, 0.6142], ["Ga", 0.4918, 0.9956, 0.6137], ["Ga", 0.6683, 0.3303, 0.6156], ["Ga", 0.8342, 0.6778, 0.6181], ["Ga", 0.8329, 0.1679, 0.6159], ["N", 0.1657, 0.6687, 0.6026], ["N", 0.3303, 0.0004, 0.6001], ["N", 0.1647, 0.1583, 0.6001], ["N", 0.3298, 0.4908, 0.6002], ["N", 0.4879, 0.8273, 0.6], ["N", 0.5036, 0.3326, 0.6001], ["N", 0.6659, 0.6679, 0.6011], ["N", 0.8197, 0.9987, 0.5986], ["N", 0.6622, 0.1631, 0.601], ["N", 0.8359, 0.5051, 0.6046], ["N", 0.9946, 0.8327, 0.5998], ["N", 0.0023, 0.3353, 0.6009], ["Ga", 0.1665, 0.6675, 0.5591], ["Ga", 0.3325, 0.9996, 0.5579], ["Ga", 0.167, 0.1656, 0.5573], ["Ga", 0.3328, 0.4989, 0.5575], ["Ga", 0.4985, 0.8328, 0.5575], ["Ga", 0.5008, 0.3329, 0.5575], ["Ga", 0.6681, 0.6677, 0.5582], ["Ga", 0.8308, 0.0002, 0.557], ["Ga", 0.6662, 0.1659, 0.5583], ["Ga", 0.8345, 0.5018, 0.5595], ["Ga", 0.9995, 0.8326, 0.5578], ["Ga", 0.0, 0.334, 0.5582], ["N", 0.0, 0.5, 0.5438], ["N", 0.1667, 0.8333, 0.5438], ["N", 0.0, 0.0, 0.5438], ["N", 0.1667, 0.3333, 0.5438], ["N", 0.3333, 0.6667, 0.5438], ["N", 0.3333, 0.1667, 0.5438], ["N", 0.5, 0.5, 0.5438], ["N", 0.6667, 0.8333, 0.5438], ["N", 0.5, 0.0, 0.5438], ["N", 0.6667, 0.3333, 0.5438], ["N", 0.8333, 0.6667, 0.5438], ["N", 0.8333, 0.1667, 0.5438], ["Ga", 0.0, 0.5, 0.5009], ["Ga", 0.1667, 0.8333, 0.5009], ["Ga", 0.0, 0.0, 0.5009], ["Ga", 0.1667, 0.3333, 0.5009], ["Ga", 0.3333, 0.6667, 0.5009], ["Ga", 0.3333, 0.1667, 0.5009], ["Ga", 0.5, 0.5, 0.5009], ["Ga", 0.6667, 0.8333, 0.5009], ["Ga", 0.5, 0.0, 0.5009], ["Ga", 0.6667, 0.3333, 0.5009], ["Ga", 0.8333, 0.6667, 0.5009], ["Ga", 0.8333, 0.1667, 0.5009], ["N", 0.1667, 0.6667, 0.4869], ["N", 0.3333, 1.0, 0.4869], ["N", 0.1667, 0.1667, 0.4869], ["N", 0.3333, 0.5, 0.4869], ["N", 0.5, 0.8333, 0.4869], ["N", 0.5, 0.3333, 0.4869], ["N", 0.6667, 0.6667, 0.4869], ["N", 0.8333, 1.0, 0.4869], ["N", 0.6667, 0.1667, 0.4869], ["N", 0.8333, 0.5, 0.4869], ["N", 0.0, 0.8333, 0.4869], ["N", 1.0, 0.3333, 0.4869], ["Ga", 0.1667, 0.6667, 0.444], ["Ga", 0.3333, 1.0, 0.444], ["Ga", 0.1667, 0.1667, 0.444], ["Ga", 0.3333, 0.5, 0.444], ["Ga", 0.5, 0.8333, 0.444], ["Ga", 0.5, 0.3333, 0.444], ["Ga", 0.6667, 0.6667, 0.444], ["Ga", 0.8333, 1.0, 0.444], ["Ga", 0.6667, 0.1667, 0.444], ["Ga", 0.8333, 0.5, 0.444], ["Ga", 0.0, 0.8333, 0.444], ["Ga", 1.0, 0.3333, 0.444], ["N", 0.0, 0.5, 0.43], ["N", 0.1667, 0.8333, 0.43], ["N", 0.0, 0.0, 0.43], ["N", 0.1667, 0.3333, 0.43], ["N", 0.3333, 0.6667, 0.43], ["N", 0.3333, 0.1667, 0.43], ["N", 0.5, 0.5, 0.43], ["N", 0.6667, 0.8333, 0.43], ["N", 0.5, 0.0, 0.43], ["N", 0.6667, 0.3333, 0.43], ["N", 0.8333, 0.6667, 0.43], ["N", 0.8333, 0.1667, 0.43], ["Ga", 0.0, 0.5, 0.3871], ["Ga", 0.1667, 0.8333, 0.3871], ["Ga", 0.0, 0.0, 0.3871], ["Ga", 0.1667, 0.3333, 0.3871], ["Ga", 0.3333, 0.6667, 0.3871], ["Ga", 0.3333, 0.1667, 0.3871], ["Ga", 0.5, 0.5, 0.3871], ["Ga", 0.6667, 0.8333, 0.3871], ["Ga", 0.5, 0.0, 0.3871], ["Ga", 0.6667, 0.3333, 0.3871], ["Ga", 0.8333, 0.6667, 0.3871], ["Ga", 0.8333, 0.1667, 0.3871], ["N", 0.1667, 0.6667, 0.3731], ["N", 0.3333, 1.0, 0.3731], ["N", 0.1667, 0.1667, 0.3731], ["N", 0.3333, 0.5, 0.3731], ["N", 0.5, 0.8333, 0.3731], ["N", 0.5, 0.3333, 0.3731], ["N", 0.6667, 0.6667, 0.3731], ["N", 0.8333, 1.0, 0.3731], ["N", 0.6667, 0.1667, 0.3731], ["N", 0.8333, 0.5, 0.3731], ["N", 0.0, 0.8333, 0.3731], ["N", 1.0, 0.3333, 0.3731], ["H", 0.3333, 1.0, 0.3507], ["H", 0.1667, 0.1667, 0.3507], ["H", 0.3333, 0.5, 0.3507], ["H", 0.5, 0.8333, 0.3507], ["H", 0.6667, 0.6667, 0.3507], ["H", 0.6667, 0.1667, 0.3507], ["H", 0.8333, 0.5, 0.3507], ["H", 0.0, 0.8333, 0.3507], ["H", 1.0, 0.3333, 0.3507], ["Ga", 0.9939, 0.494, 0.9989], ["Ga", 0.1778, 0.8333, 0.997], ["Ga", 0.0088, 0.0048, 0.9999], ["Ga", 0.1685, 0.3349, 0.0007], ["Ga", 0.3387, 0.666, 0.0019], ["Ga", 0.3376, 0.17, 0.9999], ["Ga", 0.5006, 0.5027, 0.9992], ["Ga", 0.6719, 0.8346, 0.9983], ["Ga", 0.5069, 0.0025, 0.0004], ["Ga", 0.6658, 0.3375, 0.0012], ["Ga", 0.8393, 0.6725, 0.004], ["Ga", 0.836, 0.1679, 0.999], ["N", 0.1649, 0.6608, 0.0126], ["N", 0.3394, 0.0036, 0.0132], ["N", 0.1713, 0.1685, 0.0142], ["N", 0.3356, 0.4991, 0.0148], ["N", 0.507, 0.8364, 0.015], ["N", 0.4995, 0.3367, 0.0145], ["N", 0.6677, 0.6676, 0.0142], ["N", 0.8394, 0.0029, 0.0131], ["N", 0.671, 0.1721, 0.0135], ["N", 0.8347, 0.5019, 0.015], ["N", 0.0124, 0.8391, 0.0138], ["N", 0.9989, 0.333, 0.0138], ["Ga", 0.1657, 0.6658, 0.0561], ["Ga", 0.3339, 0.0003, 0.0562], ["Ga", 0.1673, 0.1667, 0.0568], ["Ga", 0.3338, 0.4997, 0.0571], ["Ga", 0.5016, 0.8341, 0.057], ["Ga", 0.4994, 0.334, 0.057], ["Ga", 0.6656, 0.6668, 0.0569], ["Ga", 0.8339, 0.0002, 0.0563], ["Ga", 0.6672, 0.1672, 0.0566], ["Ga", 0.8338, 0.4998, 0.0574], ["Ga", 0.0033, 0.8353, 0.0567], ["Ga", 0.9995, 0.3334, 0.0566], ["N", 0.0, 0.5, 0.0709], ["N", 0.1667, 0.8333, 0.0709], ["N", 0.0, 0.0, 0.0709], ["N", 0.1667, 0.3333, 0.0709], ["N", 0.3333, 0.6667, 0.0709], ["N", 0.3333, 0.1667, 0.0709], ["N", 0.5, 0.5, 0.0709], ["N", 0.6667, 0.8333, 0.0709], ["N", 0.5, 0.0, 0.0709], ["N", 0.6667, 0.3333, 0.0709], ["N", 0.8333, 0.6667, 0.0709], ["N", 0.8333, 0.1667, 0.0709], ["Ga", 0.0, 0.5, 0.1138], ["Ga", 0.1667, 0.8333, 0.1138], ["Ga", 0.0, 0.0, 0.1138], ["Ga", 0.1667, 0.3333, 0.1138], ["Ga", 0.3333, 0.6667, 0.1138], ["Ga", 0.3333, 0.1667, 0.1138], ["Ga", 0.5, 0.5, 0.1138], ["Ga", 0.6667, 0.8333, 0.1138], ["Ga", 0.5, 0.0, 0.1138], ["Ga", 0.6667, 0.3333, 0.1138], ["Ga", 0.8333, 0.6667, 0.1138], ["Ga", 0.8333, 0.1667, 0.1138], ["N", 0.1667, 0.6667, 0.1278], ["N", 0.3333, 1.0, 0.1278], ["N", 0.1667, 0.1667, 0.1278], ["N", 0.3333, 0.5, 0.1278], ["N", 0.5, 0.8333, 0.1278], ["N", 0.5, 0.3333, 0.1278], ["N", 0.6667, 0.6667, 0.1278], ["N", 0.8333, 1.0, 0.1278], ["N", 0.6667, 0.1667, 0.1278], ["N", 0.8333, 0.5, 0.1278], ["N", 0.0, 0.8333, 0.1278], ["N", 1.0, 0.3333, 0.1278], ["Ga", 0.1667, 0.6667, 0.1707], ["Ga", 0.3333, 1.0, 0.1707], ["Ga", 0.1667, 0.1667, 0.1707], ["Ga", 0.3333, 0.5, 0.1707], ["Ga", 0.5, 0.8333, 0.1707], ["Ga", 0.5, 0.3333, 0.1707], ["Ga", 0.6667, 0.6667, 0.1707], ["Ga", 0.8333, 1.0, 0.1707], ["Ga", 0.6667, 0.1667, 0.1707], ["Ga", 0.8333, 0.5, 0.1707], ["Ga", 0.0, 0.8333, 0.1707], ["Ga", 1.0, 0.3333, 0.1707], ["N", 0.0, 0.5, 0.1847], ["N", 0.1667, 0.8333, 0.1847], ["N", 0.0, 0.0, 0.1847], ["N", 0.1667, 0.3333, 0.1847], ["N", 0.3333, 0.6667, 0.1847], ["N", 0.3333, 0.1667, 0.1847], ["N", 0.5, 0.5, 0.1847], ["N", 0.6667, 0.8333, 0.1847], ["N", 0.5, 0.0, 0.1847], ["N", 0.6667, 0.3333, 0.1847], ["N", 0.8333, 0.6667, 0.1847], ["N", 0.8333, 0.1667, 0.1847], ["Ga", 0.0, 0.5, 0.2276], ["Ga", 0.1667, 0.8333, 0.2276], ["Ga", 0.0, 0.0, 0.2276], ["Ga", 0.1667, 0.3333, 0.2276], ["Ga", 0.3333, 0.6667, 0.2276], ["Ga", 0.3333, 0.1667, 0.2276], ["Ga", 0.5, 0.5, 0.2276], ["Ga", 0.6667, 0.8333, 0.2276], ["Ga", 0.5, 0.0, 0.2276], ["Ga", 0.6667, 0.3333, 0.2276], ["Ga", 0.8333, 0.6667, 0.2276], ["Ga", 0.8333, 0.1667, 0.2276], ["N", 0.1667, 0.6667, 0.2416], ["N", 0.3333, 1.0, 0.2416], ["N", 0.1667, 0.1667, 0.2416], ["N", 0.3333, 0.5, 0.2416], ["N", 0.5, 0.8333, 0.2416], ["N", 0.5, 0.3333, 0.2416], ["N", 0.6667, 0.6667, 0.2416], ["N", 0.8333, 1.0, 0.2416], ["N", 0.6667, 0.1667, 0.2416], ["N", 0.8333, 0.5, 0.2416], ["N", 0.0, 0.8333, 0.2416], ["N", 1.0, 0.3333, 0.2416], ["H", 0.3333, 1.0, 0.264], ["H", 0.1667, 0.1667, 0.264], ["H", 0.3333, 0.5, 0.264], ["H", 0.5, 0.8333, 0.264], ["H", 0.6667, 0.6667, 0.264], ["H", 0.6667, 0.1667, 0.264], ["H", 0.8333, 0.5, 0.264], ["H", 0.0, 0.8333, 0.264], ["H", 1.0, 0.3333, 0.264], ["Al", 0.4363, 0.0387, 0.772], ["O", 0.9031, 0.0111, 0.8141], ["O", 0.5592, 0.9784, 0.863], ["O", 0.4513, 0.8217, 0.7073], ["Al", 0.1668, 0.0392, 0.7231], ["Al", 0.497, 0.6319, 0.6698], ["O", 0.3465, 0.1954, 0.9585], ["O", 0.2066, 0.2144, 0.7232], ["Al", 0.283, 0.4879, 0.7704], ["O", 0.8574, 0.6853, 0.9634], ["Al", 0.7063, 0.1415, 0.8766], ["O", 0.6516, 0.3763, 0.9618], ["Al", 0.8624, 0.8346, 0.9453], ["O", 0.4646, 0.2938, 0.809], ["O", 0.8541, 0.4162, 0.7033], ["O", 0.0498, 0.6415, 0.9128], ["Be", 0.1725, 0.0031, 0.8741], ["O", 0.0835, 0.6433, 0.7772], ["O", 0.3279, 0.0579, 0.7065], ["O", 0.7532, 0.285, 0.9058], ["Al", 0.1732, 0.4466, 0.6664], ["Al", 0.1773, 0.3663, 0.9268], ["Al", 0.0042, 0.9478, 0.787], ["Al", 0.8143, 0.5238, 0.9467], ["Al", 0.8864, 0.994, 0.7245], ["O", 0.4918, 0.5995, 0.7071], ["O", 0.5197, 0.4942, 0.654], ["O", 0.0221, 0.3593, 0.9134], ["O", 0.4918, 0.5049, 0.9573], ["O", 0.1056, 0.3643, 0.7604], ["O", 0.7446, 0.433, 0.81], ["O", 0.8119, 0.1541, 0.9578], ["O", 0.0455, 0.025, 0.8611], ["O", 0.8226, 0.1494, 0.7858], ["O", 0.6619, 0.327, 0.6569], ["Al", 0.0659, 0.7373, 0.7471], ["O", 0.2943, 0.1501, 0.8599], ["O", 0.469, 0.719, 0.8564], ["Al", 0.7349, 0.6757, 0.8895], ["O", 0.5281, 0.9837, 0.9603], ["Al", 0.1419, 0.4489, 0.8302], ["O", 0.8839, 0.6531, 0.7369], ["O", 0.3316, 0.5939, 0.6545], ["O", 0.9743, 0.3793, 0.813], ["N", 0.7339, 0.8183, 0.8635], ["O", 0.7321, 0.8788, 0.7051], ["Al", 0.3774, 0.8289, 0.946], ["O", 0.1027, 0.9116, 0.7522], ["N", 0.1731, 0.5681, 0.8613], ["Be", 0.6233, 0.0511, 0.7303], ["Be", 0.3183, 0.7579, 0.7305], ["Al", 0.6811, 0.3903, 0.887], ["O", 0.6038, 0.8663, 0.809], ["O", 0.8602, 0.4022, 0.7605], ["O", 0.9167, 0.4478, 0.9592], ["O", 0.8864, 0.7503, 0.7968], ["O", 0.3043, 0.8081, 0.8202], ["Al", 0.0632, 0.7999, 0.9033], ["O", 0.2744, 0.5378, 0.9119], ["O", 0.1113, 0.2752, 0.8304], ["Be", 0.0182, 0.8652, 0.6709], ["N", 0.014, 0.9861, 0.6959], ["Al", 0.9253, 0.1954, 0.8191], ["N", 0.5636, 0.3732, 0.7121], ["O", 0.6283, 0.6058, 0.8158], ["O", 0.1444, 0.689, 0.7178], ["Al", 0.5237, 0.4993, 0.7361], ["O", 0.8446, 0.2236, 0.6534], ["Al", 0.6762, 0.988, 0.9417], ["Al", 0.1865, 0.1009, 0.9368], ["Al", 0.5451, 0.46, 0.7922], ["O", 0.4999, 0.3224, 0.9041], ["O", 0.3318, 0.8643, 0.7605], ["Al", 0.327, 0.0175, 0.669], ["O", 0.8612, 0.7535, 0.6576], ["N", 0.621, 0.8167, 0.6556], ["O", 0.7386, 0.527, 0.9145], ["Al", 0.5923, 0.85, 0.8847], ["Al", 0.2679, 0.7124, 0.7849], ["O", 0.3371, 0.6516, 0.7525], ["Al", 0.7684, 0.4601, 0.7353], ["Al", 0.7572, 0.2639, 0.6789], ["O", 0.4586, 0.9763, 0.6549], ["O", 0.6467, 0.2586, 0.8581], ["O", 0.0573, 0.5139, 0.6584], ["O", 0.1751, 0.9824, 0.9104], ["Al", 0.5972, 0.2617, 0.8215], ["O", 0.5678, 0.1369, 0.7448], ["O", 0.1384, 0.8395, 0.8673], ["O", 0.476, 0.8143, 0.917], ["Al", 0.5149, 0.6752, 0.9395], ["Al", 0.352, 0.2928, 0.8834], ["Al", 0.5263, 0.3519, 0.672], ["O", 0.3823, 0.6835, 0.9629], ["O", 0.172, 0.0992, 0.7993], ["Al", 0.744, 0.9623, 0.7814], ["Al", 0.4611, 0.1988, 0.7284], ["Al", 0.8755, 0.9852, 0.8533], ["O", 0.6214, 0.6821, 0.752], ["O", 0.023, 0.9926, 0.9581], ["Al", 0.9288, 0.4982, 0.7972], ["N", 0.1573, 0.8902, 0.6559], ["O", 0.2618, 0.5579, 0.8035], ["Al", 0.4902, 0.9218, 0.8279], ["Al", 0.7924, 0.7181, 0.7617], ["O", 0.7192, 0.0218, 0.9047], ["O", 0.9248, 0.1761, 0.7281], ["O", 0.5221, 0.079, 0.8072], ["O", 0.8406, 0.1356, 0.8537], ["Al", 0.1488, 0.7159, 0.8446], ["O", 0.3817, 0.1924, 0.6549], ["Be", 0.3306, 0.2292, 0.7836], ["N", 0.3919, 0.4103, 0.7679], ["O", 0.2332, 0.8359, 0.959], ["Al", 0.8038, 0.872, 0.6705], ["O", 0.1316, 0.4344, 0.7034], ["O", 0.1465, 0.2825, 0.6554], ["O", 0.3614, 0.1426, 0.761], ["O", 0.6572, 0.0948, 0.6967], ["O", 0.6321, 0.9409, 0.7499], ["N", 0.8662, 0.9195, 0.7605], ["O", 0.3524, 0.4272, 0.8647], ["Al", 0.1095, 0.5354, 0.8992], ["Al", 0.8699, 0.3009, 0.9342], ["O", 0.2248, 0.2471, 0.913], ["Al", 0.8041, 0.608, 0.8265], ["O", 0.9788, 0.6206, 0.829], ["Al", 0.9169, 0.2793, 0.76], ["Al", 0.343, 0.5717, 0.8747], ["Al", 0.5006, 0.3556, 0.9426], ["Be", 0.0523, 0.1153, 0.6694], ["Al", 0.5591, 0.9277, 0.6781], ["Al", 0.5656, 0.7744, 0.7291], ["Al", 0.6085, 0.7372, 0.8332], ["Al", 0.0386, 0.5318, 0.698], ["O", 0.6642, 0.495, 0.7618], ["O", 0.7381, 0.5535, 0.8632], ["O", 0.9331, 0.0219, 0.6485], ["N", 0.6955, 0.8357, 0.9562], ["O", 0.8978, 0.7967, 0.9097], ["O", 0.1467, 0.3179, 0.9622], ["Al", 0.1665, 0.1513, 0.8355], ["O", 0.5805, 0.6622, 0.9055], ["Al", 0.111, 0.2944, 0.726]]}, "definitions": "The barrier for holes is the channel's valence edge less the insulator's, and that for electrons is the insulator's conduction edge less the channel's. By our own rule, the glass's valence edge passes over one filled level for every 20 anions, which in oxides usually puts it 0.2 to 0.7 eV under the highest, and with nitrogen can put it further. Its conduction edge passes over up to as many empty levels that are spread over fewer than ten atoms.", "run_times": ["r²SCAN and HSE06 on the channel's crystal (4 atoms): 11 s on 16 vCPUs (Intel Xeon).", "melt, quench and vibrations of the glass with PET-MAD, 6 runs (124 atoms): 2,206 to 2,318 s each on 4 vCPUs (AMD EPYC).", "r²SCAN relaxation of the glass in the DFT code, 6 runs (124 atoms): 86 to 354 s each on 16 vCPUs (AMD EPYC, Intel Xeon).", "levels of the glass in the DFT code, once with HSE06 and twice with dielectric-dependent PBE0, 6 runs (124 atoms): 117 to 276 s each on 16 vCPUs (AMD EPYC, Intel Xeon).", "melt and quench of the insulator on the channel with PET-MAD, 10 runs (312 atoms): 999 to 1,919 s each on 16 vCPUs (AMD EPYC, Intel Xeon).", "r²SCAN relaxation of the stack in the DFT code, 10 runs (402 atoms): 303 to 909 s each on 16 vCPUs (AMD EPYC, Intel Xeon)."]}